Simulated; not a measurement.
{"formula": "AgMnSbCl6", "space_group": "P-31c", "property": "electric field gradients and quadrupole couplings", "method": {"name": "r²SCAN+U+rVV10 (U = 1.7 eV on Mn)", "program": "dft", "known_error": "In our tests on 74 crystals, none a known magnet or with a U, 83 quadrupole couplings lay typically 10% from the measured ones, but small ones can be far off, and in four salts with nearly degenerate d orbitals Fe's Mössbauer splittings were mostly 1.6 to 3 times too large."}, "notes": ["The gradients are for atoms at rest. Vzz is the tensor's principal value of largest size. A coupling is the size of eQVzz/h, for the isotope's tabulated quadrupole moment Q (Stone, IAEA, INDC(NDS)-0833, 2021).", "Spin–orbit coupling is left out, which can move the gradients at and beside Sb. In our tests it moved some heavy elements' by next to nothing, and Bi's in Bi₂Se₃ by over half.", "The gradients are those of the magnetic state, whose order, uneven filling of the orbitals or slight distortion can give a site a gradient or an asymmetry that the structure's symmetry forbids. Where it makes a site's atoms differ, the largest is given. An NQR line leaves out the hyperfine field of that order, which would split it.", "The remaining notes are on the crystal's structure and ground state.", "In our tests on five chlorides and bromides, the gap in r²SCAN with a U was up to 1.5 eV too narrow.", "r²SCAN+U+rVV10 can choose the wrong magnetic order, or give one to a crystal that really has none."], "structure": {"cell": {"a": 6.591, "c": 11.849}, "sites": [["Ag", "2b", 0, 0, 0], ["Mn", "2c", "1/3", "2/3", 0.25], ["Sb", "2d", "2/3", "1/3", 0.25], ["Cl", "12i", 0.0145, 0.3543, 0.1269]], "relaxed_in": "r²SCAN+U+rVV10 (U = 1.7 eV on Mn)", "starting_structure": "a calculated one from the Alexandria database"}, "values": {"sites": {"Ag": {"Vzz_1e21_V_per_m2": -0.3, "asymmetry": 0.0}, "Mn": {"Vzz_1e21_V_per_m2": 0.141, "asymmetry": 0.0, "isotope": "55Mn", "quadrupole_coupling_size_MHz": 1.13, "highest_NQR_line_MHz": 0.338}, "Sb": {"Vzz_1e21_V_per_m2": 1.74, "asymmetry": 0.0, "isotope": "121Sb", "quadrupole_coupling_size_MHz": 22.8, "highest_NQR_line_MHz": 6.83}, "Cl": {"Vzz_1e21_V_per_m2": -10.5, "asymmetry": 0.68, "Vzz_axis": "at 82° to its shortest bond (to Mn)", "isotope": "35Cl", "quadrupole_coupling_size_MHz": 20.8, "highest_NQR_line_MHz": 11.2}}}, "ground_state": {"method": "r²SCAN+U+rVV10", "program": "dft", "energy_above_hull_meV_per_atom": 36, "magnetic_order": "antiferromagnetic"}, "notes_on_the_results": {"notes": ["By Löwdin's projections, Cl's p orbital along the axis of Vzz holds 1.95 electrons, and the two across it 1.78 each on average. These counts move charge from anions to cations, so they compare only between sites with like neighbours, and to about 0.03 electron. In our tests an imbalance of under 0.2 electron followed the gradient poorly."]}, "run_times": {"this_property": ["r²SCAN+U+rVV10 single point with electric field gradients (18 atoms, 144 k-points, spin-polarised): 56 s on 16 vCPUs (Intel Xeon).", "r²SCAN+U+rVV10 single point (18 atoms, 144 k-points, spin-polarised): 92 s on 16 vCPUs (Intel Xeon).", "Together these used 39 vCPU-minutes."]}}